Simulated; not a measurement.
{"material": "amorphous Al₅₈Sc₂₂Si₂₀ oxide", "nominal_atomic_percent": {"Al": 22.31, "O": 61.54, "Sc": 8.46, "Si": 7.69}, "how_its_cells_were_made": "The learned potential PET-MAD-S 1.6 cooled 6 melts of about 100 atoms (starting temperature 3100 to 3900 K) at 69 to 85 K/ps, with its pressure corrected to DFT's, to 45% of their starting temperature, and then to 300 K in a few ps. VASP, in r²SCAN+rVV10 without spin, then relaxed each glass's atoms and volume at 0 K. Springs kept the hot anions from pairing. So fast a quench leaves more disorder than a real glass has, and the composition may really crystallise or unmix.", "cell": "Number 6 of 6. One cell's values scatter about the glass's.", "atoms_in_the_cell": {"Al": 23, "O": 62, "Sc": 9, "Si": 7}, "structure": {"method": "A learned potential's quench, last relaxed in r²SCAN+rVV10 by our DFT code.", "cubic_cell_side_angstrom": 10.516, "positions_angstrom": {"Al": [[3.16, 4.62, 9.17], [5.26, 3.55, 7.19], [4.52, 8.86, 4.61], [0.41, 6.18, 1.6], [0.01, 1.26, 2.53], [2.91, 1.92, 3.73], [6.49, 1.82, 9.8], [2.63, 3.06, 6.43], [8.26, 1.43, 7.34], [9.1, 5.55, 9.65], [3.12, 0.14, 6.56], [7.88, 4.58, 5.67], [7.47, 7.99, 5.2], [4.09, 7.93, 1.73], [4.69, 5.02, 0.77], [6.67, 9.03, 0.31], [4.04, 1.11, 8.95], [5.87, 1.15, 5.43], [0.26, 4.02, 8.22], [8.34, 8.27, 8.37], [10.1, 2.98, 5.47], [8.89, 2.55, 10.48], [6.3, 6.01, 8.39]], "O": [[3.85, 6.24, 1.77], [5.78, 8.12, 5.48], [7.9, 8.65, 6.76], [5.41, 7.47, 8.01], [2.85, 8.53, 4.94], [10.45, 6.4, 10.48], [9.62, 4.52, 4.9], [0.57, 10.01, 0.86], [3.61, 4.24, 7.45], [0.27, 8.19, 5.4], [3.56, 3.8, 0.24], [6.86, 0.95, 3.96], [3.08, 1.67, 7.49], [10.34, 5.69, 8.0], [8.1, 6.38, 5.29], [7.99, 9.03, 3.88], [1.46, 9.98, 6.94], [10.25, 2.35, 1.03], [7.94, 6.59, 8.77], [5.27, 0.68, 10.27], [8.12, 1.57, 9.11], [0.83, 3.2, 6.73], [4.86, 8.92, 2.94], [4.11, 9.98, 8.05], [2.0, 8.93, 9.54], [1.79, 1.84, 2.39], [9.4, 6.34, 2.56], [5.47, 4.24, 2.17], [9.66, 0.42, 6.87], [0.49, 0.6, 9.11], [6.81, 0.68, 6.81], [0.69, 10.08, 3.23], [2.24, 7.4, 7.22], [6.62, 10.24, 1.68], [7.24, 2.53, 0.74], [2.77, 0.9, 10.32], [9.38, 3.8, 9.33], [4.67, 5.63, 4.3], [1.11, 7.59, 2.31], [8.08, 5.29, 0.61], [8.88, 0.61, 2.39], [2.77, 6.31, 9.49], [6.94, 4.07, 4.15], [6.57, 4.76, 7.09], [1.61, 6.15, 4.87], [4.94, 8.49, 0.27], [7.18, 9.32, 9.18], [2.71, 3.45, 4.63], [1.57, 3.79, 9.31], [2.84, 9.27, 1.67], [5.1, 2.64, 5.73], [4.48, 1.63, 2.84], [4.66, 10.38, 5.56], [6.76, 6.39, 2.76], [10.06, 8.72, 8.43], [1.4, 4.8, 2.05], [5.37, 2.46, 8.61], [5.32, 5.3, 9.67], [8.54, 2.92, 6.42], [2.36, 0.88, 5.06], [7.84, 7.91, 0.96], [10.33, 1.71, 4.33]], "Sc": [[0.5, 10.42, 5.13], [3.77, 7.99, 8.95], [6.42, 2.5, 2.61], [2.83, 5.23, 3.6], [1.67, 3.17, 0.82], [0.99, 7.1, 8.83], [5.99, 9.29, 7.24], [4.45, 0.1, 1.51], [9.99, 6.42, 4.53]], "Si": [[1.79, 7.58, 5.69], [1.27, 9.15, 2.06], [7.66, 10.33, 3.0], [5.94, 5.19, 3.46], [1.54, 10.36, 10.12], [8.0, 6.49, 1.68], [0.15, 10.14, 7.88]]}}, "density": {"method": "The volume that VASP's r²SCAN+rVV10 gave after the learned potential's quench.", "known_error": "It was 4% from the measured density (root mean square) in 45 oxide glasses and dense films.", "g_per_cm3": 3.16}, "thermal_conductivity": {"method": "Calculated by the harmonic theory of Allen and Feldman, in r²SCAN+rVV10 without spin, by our plane-wave PAW DFT code. That relaxed the cell's atoms again at its volume, to 0.003 eV/Å, and found its force constants by perturbation theory, at 500 eV and Γ. They were interpolated to 4×4×4 wavevectors, with the long-ranged forces of the Born charges. A mode's diffusivity sums its couplings to the others by the heat flux, and we gave that sum's delta function a Gaussian's standard deviation of 1.4 meV, which is four spacings of the lower half of the modes. The modes have Bose–Einstein statistics, and the structure is frozen at every temperature. Anharmonicity, the long free paths of sound waves, any electrons' heat and a film's interfaces are left out.", "known_error": "It usually reads low, and it failed its check on films. For about 55 bulk oxide glasses at room temperature, it gave a median 0.8 of the measured value, and 0.65 to 1.1 for eight in ten. About a quarter of those were measured as diffusivities, which we multiplied by our own heat capacities. For 19 oxide and nitride films the median was 0.8 too, but that range was 0.5 to 1.6, and it predicted the changes between one laboratory's films no better than assuming none. In–Zn and In–Ga–Zn oxides read 0.45 to 0.75, and no oxide of Hf or Zr could be checked. Other temperatures are nearly unchecked, and the cold values can be much lower still, as Si₃N₄'s was at 100 K.", "at_300_k_w_per_m_k": 1.28, "along_x_y_and_z_at_300_k_w_per_m_k": [1.4, 1.12, 1.32], "by_temperature_w_per_m_k": {"100 K": 0.54, "150 K": 0.821, "200 K": 1.03, "250 K": 1.18, "300 K": 1.28, "400 K": 1.42, "500 K": 1.5, "600 K": 1.55}}, "dielectric_response": {"method": "Perturbation theory in r²SCAN+rVV10 by our DFT code, on a shifted 2×2×2 mesh, with the ions' part from the harmonic modes at Γ. One soft mode can dominate that part in a cell.", "known_error": "These weren't themselves checked against measurements. In 356 oxide cells both constants were a median 2% above those of a method in VASP, whose static constant erred by about 25% against measured oxides. That one was 1.6 to 1.8 times too high for five of nine films with much La or Zr, and only 0.4 to 0.6 of the four highest measured constants, those of Nb₂O₅, SrTa₂O₆, LaLuO₃ and a bismuth borate.", "electronic_dielectric_constant": 3.03, "static_dielectric_constant": 9.19, "mean_born_charges_e": {"Al": 2.79, "O": -1.91, "Sc": 3.52, "Si": 3.24}}, "run_times": ["r²SCAN+rVV10 relaxation, perturbation theory with a field and Allen–Feldman sums in our DFT code (101 atoms): 389 s on 16 vCPUs (AMD EPYC)."]}